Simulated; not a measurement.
{"material": "amorphous Pr₀.₈Hf₀.₂O₁.₆ on 4H-SiC", "family": "amorphous insulators on GaN and silicon carbide", "design": {"channel": "4H-SiC", "host": "Pr", "guest": "Hf", "share": 0.2, "nitrogen": 0}, "what": "band alignment of amorphous Pr₀.₈Hf₀.₂O₁.₆ on 4H-SiC(0001)", "method": "The line-up is the mean of 4 stacks in r²SCAN, and the insulator's edges are the median of 3 vibrating cells in dielectric-dependent PBE0. All were quenched with the learned potential PET-MAD. The channel's edges are HSE06's, with spin–orbit coupling. The code is our DFT code, but for the channel's lattice and spin–orbit shift and the permittivity, which are VASP's. The interfaces are abrupt, with no interlayer. A stack has a gap if r²SCAN gives it over 0.3 eV at its one k-point. The others are averaged in, and the barriers are unsound if they are the majority. VASP is version 6.6.1, in our patched build r9 for the channel, and its unpatched build for the permittivity. Stacks and cells of the glass are tested by their structures, with limits of our own, and those that fail are left out of the means. A stack fails if no chain of bonds leads through its insulator, if it holds a molecule of N₂, or if it partly crystallised. A cell of the glass fails for either of the last two reasons, and also counts as partly crystallised if neighbouring cations' bond-order vectors q₆ overlap by over 0.5 on average. One with a bond between two anions is also run in r²SCAN on 2×2×2 k-points, and fails unless it has a gap of at least 0.5 eV there. Any that fail several tests are counted under only one. The method's own check against measurements was made without these tests. The optical permittivity is from r²SCAN in VASP.", "check_against_measurements": {"summary": "Barriers for holes were compared with 18 photoemission values from three groups, mostly of simple oxides on GaN. A change of insulator within one group's values was 0.63 eV off, against 1.03 eV for predicting no change, but among the metal oxides alone it was hardly better than predicting no change. Barriers for electrons failed the same check (1.6 eV off, no better than no change), and oxynitrides, the interface's own dipole and the other properties are unchecked.", "properties": {"barrier for holes": {"bar": "missed, with an error in a change of 0.63 eV, where 0.5 was allowed and predicting no change gives 1.03", "least_change_taken_as_resolved": "0.65 eV"}}, "failed": {"barrier for electrons": "an error in a change of 1.63 eV, against a bar of 0.50 and 1.60 for predicting no change"}}, "known_limit": "Against 12 measured cases on GaN and SiC, ten of this method's conduction edges were within about 0.8 eV, as often high as low. MgO's was about 3 eV too low, and that of an oxide of Al and Ti 1.5 eV too high. So a change in the barrier for electrons between insulators was no better than predicting none. Where our DFT code holds a lanthanide's 4f shell in the core, it uses pslibrary's PAW files with an added f projector. That projector was set by agreement with VASP, so a repeat in VASP isn't wholly independent.", "caveats": ["The learned potential treated Pr as La. DFT has Pr with its 4f shell in the core, so the edges leave out any 4f levels.", "By our own rule, a cell is partly crystallised if its cations' strongest Bragg peak is over half a perfect crystal's. Glassy ones have 0.15 to 0.4 of it, and some lie between.", "The hybrid's gaps of these glasses can miss those of real films by about 2 eV either way. Silica's is 9.9 eV against a measured 8.9 (Afanas'ev and Stesmans, 2000), and MgO's barriers on GaN are 2.3 eV for holes and 0.1 for electrons, against a measured 1.2 and 2.8 (Supardan and colleagues, 2019)."], "percent_of_stacks_with_a_gap": null, "channel_gap_ev": 3.137, "values": {"electron_barrier_ev": null, "hole_barrier_ev": null, "insulator_gap_ev": 5.157, "density_g_cm3": 6.899, "optical_permittivity": 4.135}, "standard_errors_of_sampling": {"electron_barrier_ev": null, "hole_barrier_ev": null, "insulator_gap_ev": 0.095, "density_g_cm3": 0.074, "optical_permittivity": 0.049}, "tests_of_the_structures": {"stacks": {"calculated": 10, "passed": 4, "partly_crystallised": 6}, "cells_of_the_glass": {"calculated": 6, "passed": 3, "partly_crystallised": 3}}, "definitions": "The barrier for holes is the channel's valence edge less the insulator's, and that for electrons is the insulator's conduction edge less the channel's. By our own rule, the glass's valence edge passes over one filled level for every 20 anions, which in oxides usually puts it 0.2 to 0.7 eV under the highest, and with nitrogen can put it further. Its conduction edge passes over up to as many empty levels that are spread over fewer than ten atoms.", "notes_on_the_results": {"why_null": "Values of percent_of_stacks_with_a_gap, electron_barrier_ev and hole_barrier_ev that aren't known to be sound are left out."}, "run_times": ["r²SCAN and HSE06 on the channel's crystal in our DFT code (8 atoms): 8 s on 16 vCPUs (Intel Xeon).", "melt, quench and vibrations of the glass with PET-MAD, 6 runs (91 atoms): 1,453 to 1,594 s each on 4 vCPUs (AMD EPYC).", "r²SCAN relaxation of the glass in our DFT code, 6 runs (91 atoms): 273 to 526 s each on 16 vCPUs (AMD EPYC, Intel Xeon).", "levels of the glass in our DFT code, once with HSE06 and twice with dielectric-dependent PBE0, 6 runs (91 atoms): 202 to 621 s each on 16 vCPUs (AMD EPYC, Intel Xeon).", "melt and quench of the insulator on the channel with PET-MAD, 10 runs (271 atoms): 1,224 to 1,669 s each on 16 vCPUs (AMD EPYC).", "r²SCAN relaxation of the stack in our DFT code, 10 runs (367 atoms): 248 to 739 s each on 16 vCPUs (AMD EPYC, Intel Xeon)."]}